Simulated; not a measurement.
{"formula": "CuBS2", "space_group": "I-42d", "property": "point defect", "of": {"defect": "interstitial S"}, "method": {"name": "r²SCAN supercell at one k-point, searched from several starting structures in PBEsol, corrected for its size, and set against HSE06's band edges", "program": "VASP 6.6.1, with our DFT code for the band edges and the permittivity, and pydefect 0.10.1 for the correction", "known_error": "This sort of defect wasn't checked systematically, but donors' levels deeper than 0.1 eV were 0.4 eV from measured ones on average, and anion vacancies' 0.6 eV; formation energies were 0.5 eV off for Schottky and Frenkel pairs, nearly all in halides, and a like calculation of neutral oxygen vacancies was 0.8 eV off."}, "notes": ["Charges from +2 to −2 were calculated, in a supercell of 64 atoms whose images lie 10.0 Å apart. There, at one mean-value k-point, away from Γ, VASP relaxed 16 defect structures with PBEsol, and then, with r²SCAN, the best at each charge that the defect held. A relaxation stops, often at its first step in the second functional, once it is predicted to gain under 4 meV more in the first or 8 meV in the second, and that gain is counted. One that runs out of steps may have up to 50 meV left. The size correction (after Kumagai and Oba) uses a static permittivity of 9.0 to 9.2 by axis.", "Only its likeliest places were calculated, so a lower one may have been missed. Only the nearest neighbours are listed, so longer bonds may be left out. HSE06 often makes so wide a gap too narrow, by a few tenths of an eV or, in the widest, by over 2 eV, so levels may lie further from one edge or both than is given, and one just inside the true gap may be missed. The edges' error also passes into the formation energies of charged states, and of those with a shallow or localised carrier.", "The remaining notes are on the crystal's structure and ground state.", "r²SCAN puts Cu's and Ag's filled d levels too high, so such a compound's gap is typically 0.6 to 1.1 eV too narrow, and can close."], "caution": "Some of these results are doubtful; see the notes after them.", "structure": {"cell": {"a": 4.988, "c": 9.042}, "sites": [["Cu", "4a", 0, 0, 0], ["B", "4b", 0, 0, 0.5], ["S", "8d", 0.303, 0.25, 0.125]], "relaxed_in": "r²SCAN", "starting_structure": "a calculated one from the Materials Project"}, "values": {"host_band_gap_eV": 2.77, "stable_charges": [0], "transition_levels": [], "formation_energy_with_fermi_level_at_valence_band_top_eV": {"+1": 4.05, "0": 3.98, "-1": 6.8, "-2": 9.56}, "formation_energy_with_fermi_level_in_mid_gap_eV": 3.98, "growth_for_these_energies": {"favours_the_defect": "most", "chemical_potentials_from_elements_at_0_K_eV": {"S": -0.36}, "in_equilibrium_with": ["solid B₂S₃ from our own calculations", "solid Cu₃BS₄ from Alexandria"]}, "opposite_growth": {"chemical_potentials_from_elements_at_0_K_eV": {"S": -0.76}, "in_equilibrium_with": ["elemental Cu", "solid Cu₆B₂₄S₁₃ from our own calculations"], "adds_to_formation_energy_eV": 0.4}}, "ground_state": {"method": "r²SCAN", "program": "our DFT code", "energy_above_hull_meV_per_atom": 0, "magnetic_order": "none"}, "notes_on_the_results": {"notes": ["Aligned by the mean electrostatic potential, HSE06's valence-band top lies 0.72 eV below r²SCAN's, and its conduction-band bottom 0.08 eV above r²SCAN's, whose gap is 1.97 eV with the supercell's settings. Unless it is said below, a deep level stays put while those edges move, so its depth changes by that edge's shift.", "The defect is neutral at every Fermi level, with no level in the gap. No positive state was found to be stable in the gap (though the crossing (+1/0) lies only 0.07 eV inside the valence band). No negative state was found to be stable in the gap (though the crossing (0/−2) lies only 0.03 eV inside the conduction band).", "At a charge of 0, it has 1 B at 1.83 Å, 1 S at 1.96 Å and 2 Cu at 2.50 Å, and one S atom has moved 0.7 Å away from it.", "At a charge of −2 it or the atoms near it can rearrange, but the best such structure that was found misses being stable by 0.05 eV where it comes nearest: it has 2 B at 1.88 to 1.91 Å and 2 Cu at 2.27 to 2.42 Å, and one S atom has moved 1.0 Å away from it.", "From its element at 0 K, whatever else that would form, it costs 0.36 eV less.", "These further numbers aren't settled. At a charge of −1 the search for a trapped hole found one that is bound by 1.75 eV, but only 19% of it lies on its leading atom. The distortion that traps the hole costs 0.25 eV, so that its light would peak at 0.76 eV.", "These numbers aren't settled, and are only for information. With the Fermi level at the valence-band top, the formation energy came out at 4.17 eV at a charge of +2."]}, "run_times": {"this_property": ["Our DFT code, r²SCAN single point (8 atoms, 75 k-points): 4 s on 4 vCPUs (AMD EPYC).", "Our DFT code, HSE06 single point with band energies (8 atoms, 75 k-points, bands at 2 k-points): 20 s on 16 vCPUs (AMD EPYC).", "Our DFT code, r²SCAN single point with band energies (8 atoms, 6×6×6 k-mesh, bands at 4 k-points): 6 s on 4 vCPUs (AMD EPYC).", "Our DFT code, r²SCAN DFPT Γ-point phonons, permittivity and Born charges with their ground state (8 atoms, 128 k-points, 128-point k-mesh for the density and further k-points of its own for the field's response): 12 s on 16 vCPUs (AMD EPYC).", "pydefect, finite-size charge corrections, 22 runs: 2 to 3 s each on 4 vCPUs (AMD EPYC), summing to 57 s.", "Its runs, timed or not, include those on the perfect crystal, and any on an element, but not those behind its hull of competing phases."]}}